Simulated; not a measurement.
{"formula": "NiAgSb2", "space_group": "P-3m1", "property": "electric field gradients and quadrupole couplings", "method": {"name": "r²SCAN", "program": "our DFT code", "known_error": "In our tests on 74 crystals, 83 quadrupole couplings of various elements lay typically 10% from the measured ones, and within 25% four times in five, though small ones can be far off."}, "notes": ["The gradients are for atoms at rest. Vzz is the tensor's principal value of largest size. A coupling is the size of eQVzz/h, for the isotope's tabulated quadrupole moment Q (Stone, IAEA, INDC(NDS)-0833, 2021).", "Spin–orbit coupling is left out, which can move the gradients at and beside Sb. In our tests it moved some heavy elements' by next to nothing, and Bi's in Bi₂Se₃ by over half.", "The gradient at Ni is less sure than the known error says. In our repeats of gradients over 0.3 × 10²¹ V/m² that passed our other checks, our DFT code's and VASP's sizes differed by over a quarter at 17 of 48 sites of Ni and 12 of 44 of Ir, against 4% of all others."], "caution": "Some of these results are doubtful; see the notes after them.", "structure": {"cell": {"a": 4.131, "c": 5.569}, "sites": [["Ni", "1a", 0, 0, 0], ["Ag", "1b", 0, 0, 0.5], ["Sb", "2d", "1/3", "2/3", 0.195]], "relaxed_in": "r²SCAN", "starting_structure": "a calculated one, made by putting other elements into a structure from the Materials Project or the Crystallography Open Database and relaxing it with the learned potential PET-OMat"}, "values": {"sites": {"Ni": {"Vzz_1e21_V_per_m2": -1.34, "asymmetry": 0.0, "isotope": "61Ni", "quadrupole_coupling_size_MHz": 5.25, "highest_NQR_line_MHz": 2.62}, "Ag": {"Vzz_1e21_V_per_m2": -6.85, "asymmetry": 0.0}, "Sb": {"Vzz_1e21_V_per_m2": 5.92, "asymmetry": 0.0, "Vzz_axis": "along c", "isotope": "121Sb", "quadrupole_coupling_size_MHz": 77.8, "highest_NQR_line_MHz": 23.3}}}, "ground_state": {"method": "r²SCAN", "program": "our DFT code", "energy_above_hull_meV_per_atom": 42, "magnetic_order": "none"}, "repeats": [{"of": "a calculation of field gradients", "report": ["Electric field gradients at Sb, by VASP in r²SCAN, for the crystal at rest. Vzz is the tensor's principal value of largest size, in 10²¹ V/m², and η its asymmetry. C_Q is the size of eQVzz/h, for ¹²¹Sb, which has spin 5/2 and Q = −543 mb. Every atom is held where it was in our DFT code's calculation of the field gradients.", "Sb: Vzz = +5.64 along c and η = 0, so ¹²¹Sb has C_Q = 74.0 MHz and its highest NQR line at 22.2 MHz.", "Vzz at other sites: Ni −0.95, Ag −6.73.", "Spin–orbit coupling is left out, which can move the gradients at and beside Sb.", "In our tests in r²SCAN, gradients of over 10²¹ V/m² differed between the two codes by 2.5% in the median, and by 14% or more at one site in ten.", "The number of sites follows from the structure, which the repeat holds, so it isn't checked."]}], "notes_on_the_results": {"notes": ["By Löwdin's projections, Sb's p orbital along the axis of Vzz holds 1.14 electrons, and the two across it 1.19 each on average. These counts move charge from anions to cations, so they compare only between sites with like neighbours, and to about 0.03 electron. In our tests an imbalance of under 0.2 electron followed the gradient poorly.", "At Ni and Ag, a coarser mesh of k-points may change the gradient by up to a quarter, or by 0.04 × 10²¹ V/m² where it is small."]}, "run_times": {"this_property": ["Our DFT code, r²SCAN single point with electric field gradients, 2 runs (4 atoms): 11 s (6,000 k-points) and 23 s (13,122 k-points) on 16 vCPUs (AMD EPYC).", "Our DFT code, r²SCAN single point (4 atoms, 3,072 k-points): 28 s on 4 vCPUs (AMD EPYC).", "Together these used 11 vCPU-minutes."]}}